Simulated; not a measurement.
{"formula": "CsTlSiSe3", "space_group": "P-1", "property": "orbital make-up of the electronic states", "method": {"name": "r²SCAN+rVV10, with Löwdin's projections of the states", "program": "our DFT code", "known_error": "In our tests on 61 crystals, our DFT code and VASP agreed within 0.05 eV on a centre and 1 point on a share nine times in ten, but another choice of orbitals often changes a share by 10 to 60% of itself, and typically moves a centre by 0.1 eV, or by 0.3 for an early metal's d and 0.7 for a metal's p."}, "notes": ["Our DFT code projects the states on free atoms' orbitals, made orthogonal by Löwdin's method, and our own script averages over energy, so counts and shares are approximate.", "A shell's centre is the mean energy of the middle 80% of its filled states, over all its element's atoms, and its marks are the means around their 10% and 90% points. Its count includes its share of the bonds, so a formally empty shell has one too.", "Energies are from the valence-band top, and states are counted down to −17 eV. A shell may have gaps between its marks, so its centre is a mean and needn't be a level. Weight in a distant band can pull a mark far out, and the centre too.", "The shares of the highest filled and the lowest empty state are means over any states that are degenerate with them. Those within 0.3 eV can differ, since a flatter band nearby can outweigh that state.", "The rest of the states lies in shells that aren't named, such as most elements' outer s, or in no orbital, as between the atoms. Most metals' empty p shells aren't projected on, so their neighbours' counts and shares take in part of that weight.", "The empty d shell of Cs isn't projected on, so the other atoms' shares take in part of that weight.", "These states are calculated without spin–orbit coupling, which would split Cs 5p, Se 4p and Tl 6p.", "The remaining notes are on the crystal's structure and ground state.", "The gap in r²SCAN+rVV10 is typically 20 to 30% too narrow, by our tests."], "values": {"filled_shells": {"Cs 5p": {"electrons_per_atom": 6.0, "centre_eV": -7.91, "lower_mark_eV": -8.1, "upper_mark_eV": -7.6}, "Tl 6s": {"electrons_per_atom": 1.9, "centre_eV": -4.06, "lower_mark_eV": -5.3, "upper_mark_eV": -0.5}, "Tl 6p": {"electrons_per_atom": 1.0, "centre_eV": null, "lower_mark_eV": null, "upper_mark_eV": -0.5}, "Si 3p": {"electrons_per_atom": 2.3, "centre_eV": null, "lower_mark_eV": null, "upper_mark_eV": -2.4}, "Se 4p": {"electrons_per_atom": 4.6, "centre_eV": -1.89, "lower_mark_eV": -5.3, "upper_mark_eV": -0.5}}, "shares_within_0.3_eV_of_the_valence_band_top_percent": {"Se 4p": 77, "Tl 6s": 15, "Tl 6p": 4, "Si 3p": 1, "the rest": 3}, "shares_within_0.3_eV_of_the_conduction_band_bottom_percent": {"Se 4p": 31, "Tl 6p": 25, "Si 3p": 8, "Tl 6s": 1, "the rest": 35}, "shares_of_the_highest_filled_state_percent": {"Se 4p": 71, "Tl 6s": 22, "Tl 6p": 4, "the rest": 3}, "shares_of_the_lowest_empty_state_percent": {"Se 4p": 31, "Tl 6p": 25, "Si 3p": 8, "Tl 6s": 1, "the rest": 35}}, "structure": {"cell": {"a": 7.126, "b": 7.424, "c": 8.843, "alpha": 75.1, "beta": 66.57, "gamma": 66.15}, "sites": [["Cs", "2i", 0.2273, 0.421, 0.1723], ["Tl", "2i", 0.3992, 0.8173, 0.387], ["Si", "2i", 0.1192, 0.9526, 0.8138], ["Se", "2i", 0.1487, 0.1788, 0.5924], ["Se", "2i", 0.2414, 0.9882, 0.0105], ["Se", "2i", 0.2806, 0.6423, 0.7465]], "relaxed_in": "r²SCAN+rVV10", "starting_structure": "a calculated one from the Open Quantum Materials Database"}, "ground_state": {"method": "r²SCAN+rVV10", "program": "our DFT code", "energy_above_hull_meV_per_atom": 0, "magnetic_order": "none"}, "notes_on_the_results": {"notes": ["Part of Tl 6p lies far down, among the s bands, which pull its lower mark down to −12.5 eV, and can pull its centre too, which comes out at −3.09 eV, so neither is given as a value.", "Part of Si 3p lies far down, among the s bands, which pull its lower mark down to −12.7 eV, and can pull its centre too, which comes out at −5.72 eV, so neither is given as a value.", "The highest energy at which Cs 5p holds most of the states is −7.67 eV, and the next band begins 0.50 eV above that."]}, "run_times": {"this_property": ["Our DFT code, r²SCAN+rVV10 single point with density of states (12 atoms, 48 k-points, 567-point k-mesh for the density of states): 2.3 min on 16 vCPUs (Intel Xeon)."]}}